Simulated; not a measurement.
{"film": "amorphous In–Zn oxide (In:Zn = 5:1)", "defect": "an oxygen vacancy", "method": "Plane-wave PAW DFT in VASP 6.6.1, with the potentials In_d, Ga_d_GW, Zn, O and H, at 450 eV, in a periodic amorphous cell of about 72 metal atoms, made self-consistent at the one k-point (¼, ¼, ¼). Each run begins with a rough one in PBEsol, which in a charged cell gives a BRMIX warning, as it starts from neutral atoms. Every run is a single point at a structure that r²SCAN relaxed in our DFT code, in a cell that a learned potential had quenched. A defect's structure is a minimum from a search about one site. It needn't be the lowest there, nor its charge the stable one. The cell has one defect for about 100 O, and a uniform background cancels any charge. Its O are matched to the perfect film's by the least movement, which also names any vacant site, and a distance from the defect is from the nearest of that site and its H. r²SCAN and LAK are meta-GGAs, and HSE06 is a screened hybrid. A shift is a core electron's binding energy, as XPS sees it, less its element's mean in the perfect cell. An initial-state shift has no hole, and is that of the depth of r²SCAN's 1s level, for the metals too. A shift with the hole comes from the cost in total energy of taking an electron from one atom's O 1s, In 3d, Ga 2p or Zn 2p shell and out of the cell, while the valence electrons relax, without spin, and the atoms and the other core electrons are held. That cost less the 1s level's depth is set against its mean over eight O, or two atoms of that metal, drawn at random from the perfect cell, and the difference is added to the initial-state shift. A defect's cell is aligned with the perfect one on the levels of the half of the atoms that lie furthest from the defect. The atoms described are any hydroxyl's O, the nearest metal to any H on metal and, where electrons are trapped, the nearby metal or pair of metals whose spheres gain most s electrons in r²SCAN. Beside an H, those must also match the metals that hold the electrons in our DFT code. If that leaves no O or no metal, the most changed one is added, which is that within 4 Å whose 1s level the defect moves most, up or down. In, Ga and Zn count as bonded to O within 2.65, 2.35 and 2.5 Å, and to H within 2.45, 2.2 and 2.25, and H to O within 1.3.", "film's_making": "The film is modelled by 7 cubic, periodic and stoichiometric cells of 174 atoms, with no surface and no hydrogen of their own. A learned potential cooled each from a melt, at 30 K/ps from 1,900 to 700 K, at no pressure. Most compositions were cooled more slowly, but those like this one then tend to crystallise. 1 more of this film's cells was dropped for beginning to crystallise. r²SCAN relaxed the cells to zero pressure, though a cube keeps a shear stress of about 1 GPa, and aged them: it put a vacancy (neutral, and +2) or a proton at each O, or a hydride beside each metal atom, relaxed, undid that and relaxed again, and kept any form that was over 0.04 eV lower with no O–O or metal–metal bond. A wider search can still find lower ones. A sputtered or ALD film isn't made so, and its structure may differ.", "known_errors": "An initial-state shift can have the wrong sign beside a defect: in our first 450 or so defects, r²SCAN's hole added 0.4 to 1.0 eV at a hydroxyl, and took 0.3 to 1.0 eV from a metal with trapped electrons, 0.2 ± 0.1 from a hydride's metal and 0.1 ± 0.2 from an O beside a vacancy. Beside a charged defect that was alone, with no free carriers, the shifts would be roughly 0.2 eV higher for each positive charge and lower for each negative one, which can be 100% of them, and that isn't added. The few drawn atoms leave the zero of the shifts with a hole unsure by about 0.04 eV, or 8% of a shift of 0.5 eV. In five defects' cells, a cutoff of 600 eV or four k-points moved r²SCAN's shifts by at most 0.01 eV, or 2% of their mean size. Between gases, such shifts were within about 5% of those of PySCF with all electrons, though each metal had only two or three gases. No larger cell was tried, and no second code has repeated a film.", "lab_check": "Against hydroxyls' measured O 1s shifts in eight crystalline hydroxides and oxyhydroxides, r²SCAN's were 14% (0.16 eV) off on average, mostly too small, which passes our bar of 25%. LAK's and HSE06's were 12% off. In amorphous InGaZnO₄, ZnGa₂O₄ and ZnAl₂O₄, seven separations of O 1s from a metal's line, less the same in that metal's own oxide, were 92% (0.23 eV) off in r²SCAN, which misses that bar, though the sources themselves scatter by 0.1 to 0.3 eV. The shifts of metal–metal bonds in GaSe and InSe had the right sign and were 33% too small, but are too few for a test. No shift at a vacancy or a hydride was checked.", "series": "XPS shifts: oxygen vacancies in amorphous In–Zn oxide (In:Zn = 5:1)", "cell": {"name": "cell 4, site 150, from a later search", "atoms_with_no_defect": "In60 Zn12 O102", "side_Å": 13.25, "film's_density_g/cm³": 6.63}, "charge": "+2", "metals_about_the_vacant_site_in_the_perfect_film": "In3", "atoms_within_4_Å_of_the_defect_or_described_below,_by_their_numbers_in_this_cell,_xyz_in_Å": "the vacant site: 0.00 0.00 0.00; In 42: 1.54 -0.20 1.66; O 111: -1.28 0.35 -1.89; In 1: -2.20 -1.06 -0.55; O 119: -0.99 -2.73 -0.08; In 51: 0.43 -0.12 -2.95; O 75: 1.76 -2.19 1.03; O 129: 1.27 1.77 2.29; O 166: -3.08 0.65 0.43; O 154: 0.81 3.11 -0.10; O 130: -0.01 -0.60 3.16; O 80: 3.12 0.70 0.49; O 168: 0.92 -2.12 -2.35; O 161: 1.96 1.14 -2.62; In 19: 0.94 -3.38 -0.56; In 2: -2.87 1.80 -1.41; Zn 65: -0.62 3.64 0.95; In 23: -0.31 1.46 3.67", "about_this_form": ["The film doesn't go back once this defect is undone, so its changes include a lasting rearrangement."], "atoms": [{"line": "O 1s of atom 130", "is": "the most changed O within 4 Å", "neighbours_(and_how_many_O_each_metal_has)": "In at 2.11 Å (5 O), In at 2.14 Å (5 O), In at 2.20 Å (5 O)", "from_the_defect_Å": 3.22, "in_the_perfect_film": "In at 2.19 Å (5 O), In at 2.22 Å (5 O), In at 2.23 Å (5 O), In at 2.44 Å (6 O)", "moved_from_there_Å": 0.6, "initial-state_shift_in_r²SCAN_eV": -0.03, "of_which_the_change_from_the_perfect_film_eV": -0.56, "shift_with_the_hole_eV": {"r²SCAN": -0.1, "LAK": -0.07, "HSE06": -0.11}}, {"line": "In 3d of atom 2", "is": "the most changed metal within 4 Å", "neighbours": "O at 2.17, 2.17, 2.17, 2.18, 2.20 and 2.23 Å; nearest metal In at 3.06 Å", "from_the_defect_Å": 3.67, "in_the_perfect_film": "O at 2.16, 2.16, 2.18, 2.20, 2.23 and 2.39 Å; nearest metal In at 3.19 Å", "moved_from_there_Å": 0.21, "initial-state_shift_in_r²SCAN_eV": -0.13, "of_which_the_change_from_the_perfect_film_eV": -0.4, "shift_with_the_hole_eV": {"r²SCAN": -0.13, "LAK": -0.13, "HSE06": -0.12}}], "other_atoms_within_4_Å": {"columns": "the atom (and its neighbours), its distance from the defect in Å, its initial-state shift in r²SCAN, and the change in that from the perfect film, in eV", "rows": ["In 42 (5 O, was 6 O) 2.27 0.02 0.40", "O 111 (In4) 2.30 0.31 -0.17", "In 1 (5 O) 2.51 0.10 0.24", "O 119 (In3Zn) 2.91 -0.16 0.09", "In 51 (5 O, was 4 O) 2.99 0.26 0.08", "O 75 (In3Zn) 2.99 0.31 0.18", "O 129 (In3) 3.16 -0.60 0.15", "O 166 (In4) 3.18 -0.17 -0.30", "O 154 (In2Zn) 3.21 -0.56 -0.10", "O 80 (In4) 3.23 -0.26 -0.03", "O 168 (In3Zn) 3.29 0.55 -0.32", "O 161 (In3) 3.46 -0.32 -0.20", "In 19 (6 O) 3.55 -0.22 0.00", "Zn 65 (4 O) 3.81 -0.40 -0.12", "In 23 (5 O) 3.96 -0.19 -0.16"]}, "initial-state_shifts_in_r²SCAN_of_the_cell's_101_O": {"mean_change_from_the_perfect_film_of_the_10_within_4_Å_eV": -0.13, "greatest_eV": {"here": 0.83, "at_the_same_sites_in_the_perfect_film": 0.88}, "number_over_+0.8_eV": {"here": 1, "at_the_same_sites_in_the_perfect_film": 1}}, "rough_addition_to_the_shifts_beside_the_defect_if_it_were_alone,_with_no_background_or_free_carriers,_as_a_point_charge_in_the_film's_calculated_static_permittivity_eV": 0.33, "mean_seconds_for_one_hole_on_16_vCPUs,_with_the_last_two_starting_from_r²SCAN's_orbitals": {"the start in PBEsol": 204, "r²SCAN": 294, "LAK": 526, "HSE06": 2654}, "run_times": ["r²SCAN ground state, with core levels and field gradients, in VASP, 2 runs (173 to 174 atoms): 573 to 707 s each on 16 vCPUs (AMD EPYC, Intel Xeon).", "single points with a core hole in r²SCAN, then LAK, then HSE06, in VASP, 2 runs (173 atoms): 3,655 to 3,707 s each on 16 vCPUs (AMD EPYC, Intel Xeon).", "LAK ground state, with core levels and field gradients, in VASP (173 atoms): 888 s on 16 vCPUs (AMD EPYC).", "HSE06 ground state, with core levels and field gradients, in VASP (173 atoms): 2,967 s on 16 vCPUs (AMD EPYC)."]}